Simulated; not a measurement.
{"formula": "Rh2CrGa", "space_group": "Fm-3m", "property": "magnetic moments under pressure", "method": {"name": "r²SCAN, from cells of slightly less and more volume with the shape and atoms relaxed, at 0 K", "program": "dft", "known_error": "In our tests of r²SCAN on three strongly magnetic metals, the net moment's fall with pressure was within 12% of the measured one in two of them, but three times too small in YFe₂, and in 29 crystals whose d ln m/d ln V was 1 or more, another meta-GGA found no magnetic order in half, and typically differed by a factor of two in the rest."}, "notes": ["The remaining notes are on the crystal's structure and ground state.", "r²SCAN can give a metal moments that are too large, or that the real one lacks, and can choose the wrong order."], "structure": {"cell": {"a": 6.018}, "sites": [["Rh", "8c", 0.25, 0.25, 0.25], ["Cr", "4a", 0, 0, 0], ["Ga", "4b", 0.5, 0.5, 0.5]], "relaxed_in": "r²SCAN", "starting_structure": "a calculated one from the Open Quantum Materials Database"}, "values": {"log_moment_slope_with_log_volume": 0.72, "hydrostatic_bulk_modulus_GPa": 206}, "ground_state": {"method": "r²SCAN", "program": "dft", "energy_above_hull_meV_per_atom": 0, "magnetic_order": "antiferromagnetic"}, "notes_on_the_results": {"notes": ["With 2% less and more volume (steps of 0.02 in ln V), and the shape and atoms relaxed, in the same magnetic order, the pressure changes by +4.33 and −3.92 GPa, which is a bulk modulus of 206 GPa.", "The integral of the spin density's size, which is 0.88 μB per atom, changes by −1.43% when squeezed and by +1.45% when stretched, so d ln m/d ln V is 0.72."]}, "run_times": {"this_property": ["r²SCAN relaxation in a fixed cell, 5 runs (8 atoms, 864 k-points, spin-polarised): from 8 s (1 step) to 14 s (3 steps) on 16 vCPUs (AMD EPYC), summing to 51 s."]}}